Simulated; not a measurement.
{"formula": "K3WF8", "space_group": "Cmc2_1", "property": "electric field gradients and quadrupole couplings", "method": {"name": "r²SCAN+U (U = 3 eV on W)", "program": "dft", "known_error": "In our tests on 74 crystals, none a known magnet or with a U, 83 quadrupole couplings lay typically 10% from the measured ones, but small ones can be far off, and in four salts with nearly degenerate d orbitals Fe's Mössbauer splittings were mostly 1.6 to 3 times too large."}, "notes": ["The gradients are for atoms at rest. Vzz is the tensor's principal value of largest size. A coupling is the size of eQVzz/h, for the isotope's tabulated quadrupole moment Q (Stone, IAEA, INDC(NDS)-0833, 2021). A site's number counts its element's sites in the structure's order.", "Spin–orbit coupling is left out, which can move the gradients at and beside W. In our tests it moved some heavy elements' by next to nothing, and Bi's in Bi₂Se₃ by over half.", "We haven't compared a gradient at W with measurement, so the known error doesn't cover it.", "The gradients are those of the magnetic state, whose order, uneven filling of the orbitals or slight distortion can give a site a gradient or an asymmetry that the structure's symmetry forbids. Where it makes a site's atoms differ, the largest is given. An NQR line leaves out the hyperfine field of that order, which would split it.", "The remaining notes are on the crystal's structure and ground state.", "The gap in r²SCAN+U may be too narrow, but a U on Mo or W can also open a gap in a crystal that is really a metal.", "The magnetic orders were compared without spin–orbit coupling, which is strong on W, and can change which is lowest.", "r²SCAN+U can choose the wrong magnetic order, or give one to a crystal that really has none.", "A U can give moments to a compound with one d electron that really has none, as it does the metal SrVO₃, and VO₂, whose ions really pair.", "With a U, an order of the d orbitals can distort a crystal far more than it really does."], "caution": "The crystal's structure or ground state is in some doubt; see the notes after the results.", "values": {"sites": {"K1": {"Vzz_1e21_V_per_m2": -1.3, "asymmetry": 0.07, "Vzz_axis": "along b", "isotope": "39K", "quadrupole_coupling_size_MHz": 1.89, "highest_NQR_line_MHz": 0.948}, "K2": {"Vzz_1e21_V_per_m2": -1.43, "asymmetry": 0.1, "Vzz_axis": "at 71° to its shortest bond (to F)", "isotope": "39K", "quadrupole_coupling_size_MHz": 2.08, "highest_NQR_line_MHz": 1.04}, "W": {"Vzz_1e21_V_per_m2": 41.7, "asymmetry": 0.0}, "F1": {"Vzz_1e21_V_per_m2": -1.35, "asymmetry": 0.0}, "F2": {"Vzz_1e21_V_per_m2": 11.6, "asymmetry": 0.02}, "F3": {"Vzz_1e21_V_per_m2": 12.5, "asymmetry": 0.34}, "F4": {"Vzz_1e21_V_per_m2": 10.2, "asymmetry": 0.49}, "F5": {"Vzz_1e21_V_per_m2": 10.4, "asymmetry": 0.15}, "F6": {"Vzz_1e21_V_per_m2": 10.3, "asymmetry": 0.58}}}, "structure": {"cell": {"a": 8.268, "b": 14.215, "c": 6.233}, "sites": [["K", "4a", 0, 0.1548, 0], ["K", "8b", 0.2285, 0.0769, 0.497], ["W", "4a", 0, 0.3356, 0.5053], ["F", "4a", 0, 0.0002, 0.2399], ["F", "4a", 0, 0.2014, 0.4254], ["F", "4a", 0, 0.3383, 0.1923], ["F", "4a", 0, 0.4423, 0.7031], ["F", "8b", 0.1515, 0.2807, 0.7097], ["F", "8b", 0.2011, 0.3981, 0.4204]], "relaxed_in": "r²SCAN+U (U = 3 eV on W)", "starting_structure": "a guess, made by putting other elements into another crystal's structure, and relaxing or resizing it with learned potentials"}, "ground_state": {"method": "r²SCAN+U", "program": "dft", "energy_above_hull_meV_per_atom": 0, "magnetic_order": "ferromagnetic", "kind_of_order_is_decided_in_this_method": false}, "notes_on_the_results": {"notes": ["The remaining notes are on the crystal's structure and ground state.", "The crystal's relaxation began in space group P6_3mc with 24 atoms in the primitive cell, and didn't keep that symmetry.", "The magnetic order is undecided, since the lowest states are too close to rank with confidence.", "The electrons with a U may settle in several states, and this is the lowest that a search found in this cell."]}, "run_times": {"this_property": ["r²SCAN+U single point with electric field gradients (24 atoms, 120 k-points, spin-polarised): 48 s on 16 vCPUs (Intel Xeon)."]}}